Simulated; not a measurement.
{"formula": "BaAg4Te3", "space_group": "P4/mmm", "property": "phonon spectrum", "method": {"name": "harmonic phonons by finite displacements in r²SCAN+rVV10", "program": "The DFT code for the forces and phonopy 4.13 for the interpolation, with our own scripts for the force constants and sums", "known_error": "In our tests of r²SCAN on insulators without moments, the highest optical frequency at Γ, without any longitudinal shift, was typically 1.3% from the measured one (91 crystals) and the entropy at 298 K 1.2% (62), with nine in ten within about 6 and 4%, but one soft polar mode was 30% too low."}, "notes": ["The force constants are from frozen waves at 6 distinct wavevectors, on a superlattice that is at least 8 Å across.", "The LO–TO splitting is from Born charges and ε∞ found by perturbation theory with r²SCAN.", "The optical frequencies at Γ are without the shift of the longitudinal modes.", "On a superlattice under 10 Å across the displacements may be off by 5% or more, since it has few of the long waves on which they rest.", "The sums over the modes are given whether or not the crystal survives to each temperature, and leave out anharmonicity and thermal expansion.", "An instability between the calculated wavevectors could be missed, as could a weak one to a uniform strain.", "The Debye temperature is that of a Debye spectrum with the same mean frequency, and can lie far from the usual one, which rests on the sound waves.", "The dispersion's lines are in the reciprocal axes of the conventional cell, and run from Γ up to the wave that doubles the primitive cell. A point with * is interpolated, which is least sure for the lowest branches, and can make a real mode imaginary. At ζ = 0 the longitudinal modes have their shift for that direction. On a superlattice under 10 Å across, a low mode with * can be off by half or more, as one was in our test of HfVGe.", "The values leave out spin–orbit coupling.", "The remaining notes are on the crystal's structure and ground state.", "r²SCAN+rVV10 puts Cu's and Ag's filled d levels too high, so such a compound's gap is typically 0.6 to 1.1 eV too narrow, and can close.", "With spin–orbit coupling a gap in r²SCAN+rVV10 is usually too narrow, so it needn't be nearer the real one than the gap without."], "structure": {"cell": {"a": 4.399, "c": 11.216}, "sites": [["Ag", "4i", 0, 0.5, 0.3331], ["Ba", "1a", 0, 0, 0], ["Te", "1b", 0, 0, 0.5], ["Te", "2h", 0.5, 0.5, 0.1671]], "relaxed_in": "r²SCAN+rVV10", "starting_structure": "a calculated one from the Alexandria database"}, "values": {"has_imaginary_modes": false, "highest_frequency_cm-1": 145, "optical_frequencies_at_gamma_cm-1": [20, 20, 38, 38, 60, 60, 70, 70, 70, 71, 78, 79, 79, 80, 95, 95, 106, 115, 115, 135, 141], "highest_longitudinal_frequency_at_gamma_cm-1": 145, "frequencies_at_zone_boundary_cm-1": {"M": [11, 11, 21, 24, 38, 50, 51, 52, 56, 63, 63, 63, 80, 80, 91, 117, 117, 118, 118, 118, 132, 134, 134, 137], "R": [12, 20, 31, 33, 34, 37, 48, 51, 54, 56, 67, 72, 74, 82, 86, 94, 103, 104, 112, 119, 122, 128, 136, 137], "X": [12, 17, 28, 30, 39, 41, 49, 52, 54, 57, 66, 72, 74, 83, 88, 93, 99, 103, 112, 115, 125, 126, 137, 137], "Z": [13, 13, 20, 20, 36, 36, 44, 51, 58, 58, 71, 72, 72, 74, 74, 78, 91, 98, 98, 115, 115, 130, 132, 145], "A": [14, 14, 23, 38, 44, 45, 49, 51, 53, 57, 57, 63, 85, 85, 90, 112, 112, 116, 121, 121, 133, 134, 134, 138]}, "dispersion_cm-1": {"(ζ, 0, 0)": {"ζ = 0": [0, 0, 0, 20, 20, 38, 38, 60, 60, 70, 70, 70, 71, 79, 79, 80, 95, 95, 106, 114, 115, 119, 135, 141], "ζ = 1/8*": [10, 13, 22, 24, 31, 37, 38, 60, 61, 65, 67, 70, 75, 76, 80, 81, 94, 98, 108, 114, 118, 121, 133, 139], "ζ = 1/4*": [13, 23, 29, 32, 34, 35, 50, 58, 60, 61, 62, 71, 74, 75, 83, 87, 92, 105, 111, 111, 123, 127, 130, 137], "ζ = 3/8*": [12, 23, 30, 32, 36, 37, 51, 55, 56, 58, 64, 72, 75, 80, 89, 89, 95, 106, 110, 114, 125, 127, 135, 137], "ζ = 1/2": [12, 17, 28, 30, 39, 41, 49, 52, 54, 57, 66, 72, 74, 83, 88, 93, 99, 103, 112, 115, 125, 126, 137, 137]}, "(ζ, ζ, 0)": {"ζ = 0": [0, 0, 0, 20, 20, 38, 38, 60, 60, 70, 70, 70, 71, 79, 79, 80, 95, 95, 106, 114, 115, 119, 135, 141], "ζ = 1/8*": [16, 17, 24, 32, 34, 38, 40, 57, 63, 63, 63, 66, 72, 74, 80, 97, 97, 98, 109, 116, 117, 119, 132, 138], "ζ = 1/4*": [20, 24, 29, 30, 47, 47, 53, 53, 54, 56, 68, 70, 70, 76, 83, 103, 106, 110, 113, 113, 121, 125, 130, 137], "ζ = 3/8*": [13, 23, 24, 30, 41, 50, 52, 53, 53, 60, 63, 64, 77, 83, 88, 113, 113, 114, 115, 117, 130, 130, 133, 137], "ζ = 1/2": [11, 11, 21, 24, 38, 50, 51, 52, 56, 63, 63, 63, 80, 80, 91, 117, 117, 118, 118, 118, 132, 134, 134, 137]}, "(0, 0, ζ)": {"ζ = 0": [0, 0, 0, 20, 20, 38, 38, 60, 60, 70, 70, 71, 79, 79, 79, 80, 80, 95, 95, 115, 115, 127, 135, 145], "ζ = 1/8*": [4, 4, 12, 20, 20, 38, 38, 60, 60, 70, 70, 71, 74, 78, 78, 79, 85, 96, 96, 115, 115, 127, 134, 145], "ζ = 1/4*": [9, 9, 20, 20, 24, 37, 37, 59, 59, 66, 71, 71, 71, 76, 76, 78, 88, 97, 97, 115, 115, 128, 134, 145], "ζ = 3/8*": [12, 12, 20, 20, 36, 36, 36, 58, 58, 58, 71, 72, 72, 75, 75, 78, 90, 98, 98, 115, 115, 129, 133, 145], "ζ = 1/2": [13, 13, 20, 20, 36, 36, 44, 51, 58, 58, 71, 72, 72, 74, 74, 78, 91, 98, 98, 115, 115, 130, 132, 145]}}, "density_of_states": {"bin_width_cm-1": 10, "percent_of_modes": [0, 5, 7, 8, 6, 13, 9, 8, 6, 5, 6, 12, 7, 8, 0]}, "mean_frequency_cm-1": 76, "mean_frequency_by_element_cm-1": {"Ag": 66, "Ba": 65, "Te": 93}, "debye_temperature_of_the_mean_frequency_K": 146, "widest_gap_cm-1": 0, "zero_point_energy_meV_per_atom": 14.1, "vibrational_free_energy_meV_per_atom": {"50 K": 11, "100 K": 0, "200 K": -38, "298 K": -89, "600 K": -288, "1000 K": -612}, "vibrational_entropy_J_per_K_mol_atoms": {"50 K": 14.3, "100 K": 28.0, "200 K": 44.3, "298 K": 54.0, "600 K": 71.3, "1000 K": 84.0}, "isochoric_heat_capacity_J_per_K_mol_atoms": {"50 K": 16.8, "100 K": 22.2, "200 K": 24.2, "298 K": 24.6, "600 K": 24.9, "1000 K": 24.9}, "isochoric_specific_heat_at_298_K_J_per_g_K": 0.207, "mean_on_site_force_constant_N_per_m": {"Ag": 34, "Ba": 39, "Te": 78}, "rms_displacement_along_one_axis_at_298_K_Å": {"Ag": 0.212, "Ba": 0.157, "Te": 0.171}, "rms_displacement_along_one_axis_at_0_K_Å": {"Ag": 0.057, "Ba": 0.048, "Te": 0.047}, "rms_displacement_by_axis_at_298_K_Å": {"Ag": {"c": 0.234, "perpendicular to c": 0.201}, "Ba": {"c": 0.204, "perpendicular to c": 0.128}, "Te": {"c": 0.145, "perpendicular to c": 0.183}}}, "ground_state": {"method": "r²SCAN+rVV10", "program": "dft", "energy_above_hull_meV_per_atom": 47, "magnetic_order": "none"}, "notes_on_the_results": {"notes": ["The zone's boundary is listed only where a wave doubles the cell. The softest mode there has 64% of its kinetic energy on Ag and 34% on Te.", "The spectrum has no gap wider than 6 cm⁻¹."]}, "run_times": {"this_property": ["r²SCAN+rVV10 single point (8 atoms, 256 k-points): 17 s on 4 vCPUs (AMD EPYC).", "r²SCAN+rVV10 single point, 26 runs: from 12 s (8 atoms, 256 k-points) to 41 s (16 atoms, 128 k-points) on 16 vCPUs (AMD EPYC), summing to 12 min.", "r²SCAN DFPT permittivity and Born charges with their ground state (8 atoms, 196 k-points, further k-points of its own for the field's response): 2.1 min on 4 vCPUs (AMD EPYC 9R45).", "phonopy, phonon spectrum and thermal properties from given force constants (8 atoms): 2 s on 4 vCPUs (AMD EPYC).", "phonopy, phonon density of states from given force constants (8 atoms): 2 s on 4 vCPUs (AMD EPYC).", "phonopy, phonon dispersion from given force constants (8 atoms): 2 s on 4 vCPUs (AMD EPYC).", "Together these used 3.3 vCPU-hours."]}}